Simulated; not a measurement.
{"formula": "ZrRuRhIn", "space_group": "F-43m", "property": "Mössbauer parameters", "of": {"nucleus": "99Ru"}, "method": {"name": "r²SCAN", "program": "dft", "known_error": "In our tests its isomer shifts missed 11 measured ones by 0.06 mm/s on average, of a range of 1.9."}, "notes": ["The parameters are for atoms at rest. Velocities are for the γ ray of 89.4 keV.", "The isomer shift is against Ru metal, from the density at the nucleus by a straight line that is fitted to the measured shifts of 11 sites. Four of those are complex ions, which we calculated in salts of our own choice."], "values": {"sites": {"Ru": {"isomer_shift_mm_per_s": -0.53, "quadrupole_coupling_mm_per_s": 0}}}, "structure": {"cell": {"a": 6.449}, "sites": [["Zr", "4a", 0, 0, 0], ["Ru", "4c", 0.25, 0.25, 0.25], ["Rh", "4d", 0.75, 0.75, 0.75], ["In", "4b", 0.5, 0.5, 0.5]], "relaxed_in": "r²SCAN", "starting_structure": "a calculated one from the Alexandria database"}, "ground_state": {"method": "r²SCAN", "program": "dft", "energy_above_hull_meV_per_atom": 0, "magnetic_order": "none"}, "notes_on_the_results": {"notes": ["By Löwdin's projections, Ru's d orbitals hold 7.55 electrons. These counts move charge from anions to cations, so they compare only between sites with like neighbours, and to about 0.03 electron."]}, "run_times": {"this_property": ["r²SCAN single point with electric field gradients, 2 runs (4 atoms): 29 s (18×18×18 k-mesh) and 57 s (25×25×25 k-mesh) on 4 vCPUs (AMD EPYC).", "r²SCAN single point (4 atoms, 15×15×15 k-mesh): 13 s on 4 vCPUs (AMD EPYC).", "Together these used 6.6 vCPU-minutes."]}}